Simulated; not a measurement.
{"formula": "Ca4SbAs2", "space_group": "I-42d", "property": "band gap", "method": {"name": "HSE06, without phonons or spin–orbit coupling", "program": "dft", "known_error": "In our tests HSE06 closed several narrow gaps, of up to 0.3 eV, and an optical one of 0.75 eV. A zero can also be false where the real crystal has a lower symmetry."}, "structure": {"cell": {"a": 9.116, "c": 8.986}, "sites": [["Ca", "16e", 0.0734, 0.1732, 0.3113], ["Sb", "4a", 0, 0, 0], ["As", "8d", 0.3726, 0.25, 0.125]], "relaxed_in": "r²SCAN+rVV10", "starting_structure": "a calculated one from the Alexandria database"}, "values": {"band_gap_eV": 0.0, "band_gap_with_spin_orbit_eV": null}, "ground_state": {"method": "r²SCAN+rVV10", "program": "dft", "energy_above_hull_meV_per_atom": 57, "band_gap_eV": 0.0, "band_gap_with_spin_orbit_eV": 0.0, "magnetic_order": "none"}, "notes_on_the_results": {"notes": ["HSE06 with spin–orbit coupling wasn't run, since so plain a metal would have no gap with it either."]}, "run_times": {"this_property": ["HSE06 single point with band energies (14 atoms, 45 k-points, bands at 6 k-points): 2.4 min on 16 vCPUs (Intel Xeon)."]}}